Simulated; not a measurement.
{"formula": "RbAgZrSe3", "space_group": "P2_1/m", "property": "effective masses", "method": {"name": "r²SCAN+rVV10 without spin–orbit coupling or phonons, as the bare bands' conductivity masses, averaged over each edge's carriers at 300 K", "program": "The DFT code and BoltzTraP2 26.3.1", "known_error": "In our tests against HSE06 with spin–orbit coupling, r²SCAN's mean masses were 8% off for the electrons of 12 semiconductors and 13% off for the holes of nine, which were mostly too light."}, "notes": ["A carrier's mass is the harmonic mean over directions.", "The distance to the next band is the least at one k-point, among the states within 0.1 eV of the edge.", "Coordinates of k are in the reciprocal axes of the conventional cell.", "The remaining notes are on the crystal's structure and ground state.", "r²SCAN+rVV10 puts Cu's and Ag's filled d levels too high, so such a compound's gap is typically 0.6 to 1.1 eV too narrow, and can close."], "values": {"electron_mass_mₑ": 0.83, "electron_masses_by_direction_mₑ": {"along b": 0.39, "at 4° from the normal to the bc plane": 1.3, "at 4° from c": 3.5}, "electron_density_of_states_mass_mₑ": 1.1, "effective_density_of_conduction_states_at_300_K_per_cm3": 3e+19, "conduction_bottom_at": "zone-boundary point k = (0, 0, 0.5)", "distance_to_the_next_conduction_band_eV": 0.15, "hole_mass_mₑ": 0.74, "hole_masses_by_direction_mₑ": {"along b": 0.33, "along [101]": 1.1, "at 8° from [10−1]": 15}, "hole_density_of_states_mass_mₑ": 1.3, "effective_density_of_valence_states_at_300_K_per_cm3": 3.8e+19, "valence_top_at": "Γ", "distance_to_the_next_valence_band_eV": 0.3}, "structure": {"cell": {"a": 8.643, "b": 3.993, "c": 9.975, "beta": 110.81}, "sites": [["Rb", "2e", 0.2419, 0.25, 0.2737], ["Ag", "2e", 0.0736, 0.25, 0.6037], ["Zr", "2e", 0.6895, 0.25, 0.1585], ["Se", "2e", 0.112, 0.25, 0.8747], ["Se", "2e", 0.5367, 0.25, 0.8646], ["Se", "2e", 0.7386, 0.25, 0.4354]], "relaxed_in": "r²SCAN+rVV10", "starting_structure": "a calculated one, made by putting other elements into a structure from the Materials Project or the Crystallography Open Database and relaxing it with the learned potential PET-OMat"}, "ground_state": {"method": "r²SCAN+rVV10", "program": "dft", "energy_above_hull_meV_per_atom": 0, "magnetic_order": "none"}, "run_times": {"this_property": ["r²SCAN+rVV10 single point with band energies, 6 runs (12 atoms, 72 k-points): from 13 s (bands at 52 k-points) to 30 s (bands at 138 k-points) on 16 vCPUs, summing to 2.1 min.", "BoltzTraP2, band interpolation and Boltzmann transport (12 atoms, 4 bands, 673 irreducible k-points): 19 s on 4 vCPUs (Intel Xeon).", "Together these used 34 vCPU-minutes."]}}